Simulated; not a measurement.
{"formula": "Zr(SeO3)2", "space_group": "P2_1/c", "property": "surface energy and band edges", "of": {"face": "(0 1 1)", "termination": "O, with Se at 1.00 Å and O at 1.90 Å beneath it as cut"}, "method": {"name": "r²SCAN on a slab, with HSE06 for the band edges that are marked so", "program": "dft", "known_error": "In our tests on ten faces, ionisation energies were on average 0.4 eV off in HSE06 and 0.8 in r²SCAN, and up to 1.1 and 1.7 too low (MgO), and seven faces' affinities 0.3 and 0.4 eV off on average, and up to 0.9 and 1.2; the surface energy is untested."}, "notes": ["The band edges are the crystal's own, and leave out the face's states in the gap.", "The cut isn't flat, but goes round some atoms.", "The cut breaks 3.7 Zr–O (2.06 Å) bonds per nm², for the two new faces together.", "The slab is bare and stoichiometric. A learned potential (PET-OMat) chose its cut and starting positions, from which r²SCAN relaxed it, with its middle held. A reconstruction may have been missed.", "The remaining notes are on the crystal's structure and ground state.", "The gap in r²SCAN is typically 20 to 30% too narrow, by our tests."], "values": {"surface_energy_J_per_m2": 0.59, "ionisation_energy_eV": 8.17, "electron_affinity_eV": 3.84, "ionisation_energy_hse06_eV": 8.83, "electron_affinity_hse06_eV": 3.5, "gap_at_face_eV": 3.18, "filled_surface_states_above_valence_top_eV": 1.14, "tensile_surface_stress_averaged_over_directions_N_per_m": 0.3, "outer_atoms_move_out_from_slab_middle_A": {"O": -0.25}}, "structure": {"cell": {"a": 5.002, "b": 8.705, "c": 7.029, "beta": 110.5}, "sites": [["Zr", "2a", 0, 0, 0], ["Se", "4e", 0.349, 0.1318, 0.662], ["O", "4e", 0.108, 0.0411, 0.7421], ["O", "4e", 0.2375, 0.1832, 0.156], ["O", "4e", 0.3604, 0.641, 0.6215]], "relaxed_in": "r²SCAN", "starting_structure": "a guess, made by putting other elements into another crystal's structure, and relaxing or resizing it with learned potentials", "slab": {"atoms": 54, "thickness_A": 15.8, "surface_cell": {"a": 5.0, "b": 11.21, "gamma": 76.9}}}, "ground_state": {"method": "r²SCAN", "program": "dft", "energy_above_hull_meV_per_atom": 0, "magnetic_order": "none"}, "run_times": {"this_property": ["The learned potential PET-OMat, first guess at the structure, which DFT may not use (18 atoms): 9 s on 4 vCPUs (Intel Xeon).", "The learned potential PET-OMat, screening and relaxations of candidate slabs, 4 runs: from 2.0 min (at most 128 atoms, 1 face) to 19 min (at most 128 atoms, 12 faces) on 16 vCPUs (AMD EPYC), summing to 30 min.", "r²SCAN relaxation in a fixed cell, 6 runs (cell with vacuum): from 29 s (36 atoms, 8 k-points, 7 steps) to 40 s (54 atoms, 12 k-points, 8 steps) on 16 vCPUs (AMD EPYC), summing to 3.5 min.", "r²SCAN single point, 7 runs (cell with vacuum): from 10 s (36 atoms, 6 k-points) to 23 s (54 atoms, 12 k-points) on 16 vCPUs (AMD EPYC), summing to 2.0 min.", "r²SCAN single point, 5 runs: from 10 s (18 atoms, 36 k-points) to 30 s (36 atoms, 6 k-points, cell with vacuum) on 4 vCPUs (AMD EPYC), summing to 90 s.", "r²SCAN single point with band energies, 3 runs (54 atoms, cell with vacuum): from 35 s (8 k-points, bands at 22 k-points) to 66 s (12 k-points, bands at 29 k-points) on 16 vCPUs (AMD EPYC), summing to 2.8 min.", "r²SCAN single point with band energies (18 atoms, 24 k-points, bands at 1 k-point): 7 s on 4 vCPUs (AMD EPYC).", "HSE06 single point with band energies (18 atoms, 24 k-points, bands at 4 k-points): 18 s on 16 vCPUs (AMD EPYC).", "HSE06 single point, 3 runs (36 atoms, 6 k-points, cell with vacuum): 35 to 70 s each on 16 vCPUs (AMD EPYC), summing to 2.7 min.", "Together these used 11 vCPU-hours.", "These runs were for 3 cuts of its faces together."]}}